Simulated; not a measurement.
{"formula": "V3AsTe3", "space_group": "P6_3/m", "property": "electric field gradients and quadrupole couplings", "method": {"name": "r²SCAN", "program": "dft", "known_error": "In our tests on 74 crystals, none a known magnet or with a U, 83 quadrupole couplings lay typically 10% from the measured ones, but small ones can be far off, and in four salts with nearly degenerate d orbitals Fe's Mössbauer splittings were mostly 1.6 to 3 times too large."}, "notes": ["The gradients are for atoms at rest. Vzz is the tensor's principal value of largest size. A coupling is the size of eQVzz/h, for the isotope's tabulated quadrupole moment Q (Stone, IAEA, INDC(NDS)-0833, 2021).", "Spin–orbit coupling is left out, which can move the gradients at and beside Te. In our tests it moved some heavy elements' by next to nothing, and Bi's in Bi₂Se₃ by over half.", "The gradients are those of the magnetic state, whose order, uneven filling of the orbitals or slight distortion can give a site a gradient or an asymmetry that the structure's symmetry forbids. Where it makes a site's atoms differ, the largest is given. An NQR line leaves out the hyperfine field of that order, which would split it.", "The remaining notes are on the crystal's structure and ground state.", "r²SCAN can choose the wrong magnetic order, or give one to a crystal that really has none."], "caution": "The crystal's structure or ground state is in some doubt; see the notes after the results.", "structure": {"cell": {"a": 10.205, "c": 3.775}, "sites": [["V", "6h", 0.5073, 0.1584, 0.25], ["As", "2c", "1/3", "2/3", 0.25], ["Te", "6h", 0.3436, 0.3097, 0.25]], "relaxed_in": "r²SCAN", "starting_structure": "a calculated one, made by putting other elements into a structure from the Materials Project or the Crystallography Open Database and relaxing it with the learned potential PET-OMat"}, "values": {"sites": {"V": {"Vzz_1e21_V_per_m2": 1.35, "asymmetry": 0.64, "isotope": "51V", "quadrupole_coupling_size_MHz": 1.7, "highest_NQR_line_MHz": 0.349}, "As": {"Vzz_1e21_V_per_m2": -2.29, "asymmetry": 0.0, "Vzz_axis": "along c", "isotope": "75As", "quadrupole_coupling_size_MHz": 17.2, "highest_NQR_line_MHz": 8.61}, "Te": {"Vzz_1e21_V_per_m2": -9.5, "asymmetry": 0.7}}}, "ground_state": {"method": "r²SCAN", "program": "dft", "energy_above_hull_meV_per_atom": 38, "magnetic_order": "antiferromagnetic"}, "notes_on_the_results": {"notes": ["By Löwdin's projections, As's p orbital along the axis of Vzz holds 1.33 electrons, and the two across it 1.31 each on average. These counts move charge from anions to cations, so they compare only between sites with like neighbours, and to about 0.03 electron. In our tests an imbalance of under 0.2 electron followed the gradient poorly.", "The remaining notes are on the crystal's structure and ground state.", "Without a U, the gap in r²SCAN of a compound with moments on an open d shell can be several times too narrow."]}, "run_times": {"this_property": ["r²SCAN single point with electric field gradients (14 atoms, 350 k-points, spin-polarised): 79 s on 16 vCPUs (AMD EPYC).", "r²SCAN single point (14 atoms, 350 k-points, spin-polarised): 86 s on 16 vCPUs (AMD EPYC).", "Together these used 44 vCPU-minutes."]}}